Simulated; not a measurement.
{"formula": "Zn8TeSe7", "space_group": "F-43m", "property": "spin–orbit splittings at the band edges", "method": {"name": "r²SCAN with spin–orbit coupling", "program": "dft", "known_error": "In our tests on 11 semiconductors with no atom heavier than tellurium, r²SCAN's split-off energies were typically 5% under the measured ones (in Carrier and Wei, arXiv:cond-mat/0403409), while its gaps are usually too narrow, and its spin splittings have had only one test against measurement (Sakano et al., arXiv:1205.3005)."}, "notes": ["The bands, and so the gap, were made self-consistent with spin–orbit coupling, with no atom moved.", "The remaining notes are on the crystal's structure and ground state.", "The gap in r²SCAN is typically 20 to 30% too narrow, by our tests.", "With spin–orbit coupling a gap in r²SCAN is usually too narrow, so it needn't be nearer the real one than the gap without."], "values": {"r²SCAN_gap_without_the_coupling_eV": 1.6, "r²SCAN_gap_with_the_coupling_eV": 1.44, "valence_top_at": "Γ", "conduction_bottom_at": "Γ", "valence_split_off_energy_eV": 0.5, "valence_spin_splitting_meV": 0, "conduction_spin_splitting_meV": 0, "conduction_spin_splitting_coefficient_α_eV_Å": "under 0.05"}, "structure": {"cell": {"a": 11.449}, "sites": [["Zn", "16e", 0.1299, 0.1299, 0.1299], ["Zn", "16e", 0.6247, 0.6247, 0.6247], ["Te", "4a", 0, 0, 0], ["Se", "4b", 0.5, 0.5, 0.5], ["Se", "24g", 0.5005, 0.25, 0.25]], "relaxed_in": "r²SCAN", "starting_structure": "an ordered model of a disordered alloy, made by putting other elements into a structure from the Materials Project or the Crystallography Open Database and relaxing it with the learned potential PET-OMat"}, "ground_state": {"method": "r²SCAN", "program": "dft", "energy_above_hull_meV_per_atom": 13, "magnetic_order": "none"}, "notes_on_the_results": {"notes": ["Without the coupling, the valence edge at Γ is a threefold level. With it, the edge there is fourfold, counting spins, and a twofold level lies 498 meV lower, which is the split-off energy.", "Without the coupling, the conduction edge isn't a threefold level that lies clear of the other bands, so it gets no split-off energy.", "Spins at the valence edge: the band's two branches lie within 1 meV of each other. At Γ the level is fourfold, or nearly, so no one linear coefficient describes it.", "Spins at the conduction edge: the band's two branches lie within 1 meV of each other. Near Γ they have no splitting that is linear in k, or one with a coefficient under 0.05 eV Å."]}, "run_times": {"this_property": ["r²SCAN+SOC single point with band energies (16 atoms, 3×3×3 k-mesh, with a search for the band edges over many further k-points): 43 s on 16 vCPUs (AMD EPYC)."]}}